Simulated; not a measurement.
{"formula": "KNaCe2Br8", "space_group": "P2/m", "property": "relaxed structure and formation energy", "method": {"name": "r²SCAN+U (U = 1 eV on Ce)", "program": "dft", "known_error": "On oxides and halides of Ce and uranium in our tests, it missed measured formation enthalpies by 0.04 eV per atom on average."}, "notes": ["A learned potential took the relaxation's first steps, and DFT finished it. No distortion of lower symmetry was looked for, except any that an order of spins or orbitals brings, so the crystal may be unstable against one.", "The hull is built from a list of measured and predicted phases of these elements, in the same method. Most of those were relaxed by a learned potential and then loosely by DFT, which in a few left the potential's cell as it was.", "The energies of the metals with a U, and of O₂, F₂ and Cl₂, each have a shift that is fitted to measured formation enthalpies.", "A label such as Br1 counts that element's sites, in the structure's order.", "The formation energy is relative to bcc K, bcc Na, Ce's fitted energy and solid Br₂.", "Our list of phases has no other structure of this formula, so none was compared.", "The electrons with a U may settle in several states, and this is the lowest that a search found in this cell. The moment on Ce is the spin alone, without the orbital moment, which opposes the spin and is usually larger.", "In our tests on UO₂, CeO₂ and CeF₃, the gap in r²SCAN+U was about 1 to 3 eV too narrow (against the measured gaps in Chen and Kaltsoyannis, J. Phys. Chem. C 126, 11426, 2022; Lukens et al., Chemical Science, 2023; and Itoh et al., Journal of Luminescence, 2009).", "r²SCAN+U can choose the wrong magnetic order, or give one to a crystal that really has none."], "caution": "Some of these results are doubtful; see the notes after them.", "values": {"formation_energy_eV_per_atom": -2.092, "energy_above_hull_meV_per_atom": 52, "band_gap_eV": 2.08, "gap_is_direct": true, "least_direct_gap_eV": 2.08, "density_g_per_cm3": 3.64, "volume_Å3_per_atom": 37.35, "magnetic_order": "antiferromagnetic", "kind_of_order_is_decided_in_this_method": false, "net_moment_μB_per_formula_unit": 0.0, "dimensions_of_bonding": 3, "is_polar": false, "nearest_neighbours_Å": {"Ce–Br": 2.86, "Na–Br": 2.94, "K–Br": 3.19}, "neighbours": {"K": "6 Br (4 at 3.19 and 2 at 3.29 Å) [KBr₆ octahedron, angles 80 to 100°]", "Na": "6 Br (4 at 2.94 and 2 at 3.19 Å) [NaBr₆ octahedron]", "Ce": "6 Br (2 at 2.86, 2 at 2.97 and 2 at 2.98 Å) [CeBr₆ octahedron, angles 79 to 99°]", "Br1": "2 Ce at 2.98 Å (101° apart) and 1 K at 3.29 Å", "Br2": "2 Ce at 2.97 Å and 1 Na at 3.19 Å", "Br3": "1 Ce at 2.86 Å, 1 Na at 2.94 Å and 1 K at 3.19 Å"}, "lowest_mixture_of_other_formulas": [{"formula": "CeBr3", "space_group": "P6_3/m", "share_of_atoms": 0.5, "formation_energy_eV_per_atom": -2.246, "structure_is_from": "the Materials Project"}, {"formula": "K2CeBr5", "space_group": "Pnma", "share_of_atoms": 0.333, "formation_energy_eV_per_atom": -2.16, "structure_is_from": "the Materials Project"}, {"formula": "NaBr", "space_group": "Fm-3m", "share_of_atoms": 0.167, "formation_energy_eV_per_atom": -1.807, "structure_is_from": "the Materials Project"}], "energy_above_that_mixture_meV_per_atom": 52}, "structure": {"cell": {"a": 6.881, "b": 9.062, "c": 7.198, "beta": 93.05}, "sites": [["K", "1a", 0, 0, 0], ["Na", "1b", 0, 0.5, 0], ["Ce", "2l", 0.5, 0.2547, 0.5], ["Br", "2m", 0.274, 0, 0.6385], ["Br", "2n", 0.2691, 0.5, 0.6518], ["Br", "4o", 0.2508, 0.2689, 0.1695]], "relaxed_in": "r²SCAN+U (U = 1 eV on Ce)", "before_relaxation": {"source": "a calculated one from the Alexandria database", "space_group": "P2/m", "cell": {"a": 7.017, "b": 9.083, "c": 7.324, "beta": 93.87}, "sites": [["K", "1a", 0, 0, 0], ["Na", "1b", 0, 0.5, 0], ["Ce", "2l", 0.5, 0.2546, 0.5], ["Br", "2m", 0.2825, 0, 0.6398], ["Br", "2n", 0.2778, 0.5, 0.6509], ["Br", "4o", 0.2488, 0.2688, 0.1758]]}}, "notes_on_the_results": {"notes": ["The lowest orders that were compared lie within 1 meV per magnetic atom of each other, so in this method the crystal would order only below about 10 K, if at all, unless other pairs of spins couple more strongly.", "Through its 6 Br, Na shares corners with 8 Ce. Through its 6 Br, Ce shares edges with 2 Ce, and corners with 4 Na. That count leaves out K.", "The magnetic order is undecided, since the lowest states are too close to rank with confidence.", "The gap depends on the order: in r²SCAN+U and on the same k-points, another state, with a net moment of 2.0 μB per formula unit, has a gap that is 0.06 eV narrower.", "Occupations of the f shells' natural orbitals, out of 1 for each spin, with U = 1 eV on Ce: Ce, majority 1.00, 0.04, 0.03 × 2, 0.01 × 3 and minority 0.03, 0.02 × 2, 0.01 × 3, 0.00.", "The band gap is direct, at the zone-boundary point k = (0, 0.5, 0.5). The valence bands are as high at the zone-boundary point k = (0, 0.5, 0), to within 0.01 eV. The conduction bands are as low at the zone-boundary point k = (0.5, 0.5, −0.5), to within 0.01 eV. Here k is in the reciprocal axes of the conventional cell."]}, "run_times": {"relaxation_and_ground_state": ["The learned potential PET-MAD, first guess at the structure, which DFT may not use (12 atoms): 13 s on 4 vCPUs (AMD EPYC).", "r²SCAN+U single point, 22 runs: from 47 s (12 atoms, 16 k-points, spin-polarised, light settings) to 2.5 min (24 atoms, 8 k-points, spin-polarised, light settings) on 4 vCPUs (Intel Xeon), summing to 30 min.", "r²SCAN+U search for the lowest filling of the orbitals, 2 runs (12 atoms, 8 k-points, spin-polarised, light settings): 46 s to 2.5 min each on 4 vCPUs (Intel Xeon).", "r²SCAN+U relaxation, 3 runs (12 atoms, spin-polarised): from 2.1 min (24 k-points, 9 steps) to 3.8 min (96 k-points, 2 steps) on 16 vCPUs (Intel Xeon), summing to 8.9 min.", "r²SCAN+U single point with band energies, 2 runs (12 atoms, 96 k-points, spin-polarised): 2.3 min (bands at 72 k-points) and 3.4 min (bands at 39 k-points) on 16 vCPUs (Intel Xeon).", "Together these used 6.1 vCPU-hours."]}}